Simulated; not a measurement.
{"formula": "SnTe", "space_group": "Fm-3m", "property": "an insulator's gap by self-consistent GW, the same whatever the starting functional", "method": {"name": "QSGW, starting from the crystal as relaxed in r²SCAN", "program": "VASP 6.6.1; our DFT code", "as_run": ["QSGW, by VASP on top of our DFT code's G₀W₀, on the structure that r²SCAN relaxed in our DFT code, without spin–orbit coupling or phonons. Starting from HSE06, the levels and orbitals are iterated in both G and the screening."], "by_quantity": ["band gap, least direct gap: QSGW"], "in_general": "Quasiparticle self-consistent GW iterates the levels and orbitals until they reproduce themselves, so it doesn't depend on the starting functional. Its screening lacks the attraction between electrons and holes and is too weak, so its gaps were 0.55 eV wider than measured ones on average over 154 crystals (Großmann and colleagues, 2025). Spin–orbit coupling and phonons, which both narrow gaps, are left out. Our DFT code calculates the first step and VASP the further cycles. Our own scripts extrapolate the first step in plane waves and k-points, add the cycles' change, corrected for their coarse mesh, and interpolate onto denser bands."}, "notes": ["QSGW, by VASP on top of our DFT code's G₀W₀, on the structure that r²SCAN relaxed in our DFT code, without spin–orbit coupling or phonons. Starting from HSE06, the levels and orbitals are iterated in both G and the screening.", "Spin–orbit coupling on Sn and Te can narrow the gap by tenths of an eV or more where their p or d states form a band edge, above all a degenerate one."], "structure": {"cell": {"a": 6.37}, "sites": [["Sn", "4a", 0, 0, 0], ["Te", "4b", 0.5, 0.5, 0.5]], "relaxed_in": "r²SCAN", "starting_structure": "a measured one from the Crystallography Open Database"}, "values": {"band_gap_by_QSGW_in_eV": 0.39, "least_direct_gap_by_QSGW_in_eV": 0.39}, "notes_on_the_results": {"notes": ["Band gap by QSGW: 0.39 eV, direct, at L.", "Between the two edge states HSE06 gives a gap of 0.24 eV, one step of GW from it gives 0.33 and QSGW gives 0.39."], "on_the_method": {"caveats": ["The numerical error is about ±0.12 eV, its largest part from the first step's extrapolations."], "uncertainty_of_the_calculation": {"band gap": "0.12 eV"}}}, "run_times": {"this_calculation": ["Our DFT code, HSE06 ground state for G₀W₀, with its SCF unconverged (2 atoms, 4×4×4 k-mesh): 6 s on 4 vCPUs (Intel Xeon).", "Our DFT code, G₀W₀@HSE06 quasiparticle energies with their ground state, 3 runs (2 atoms, 162 bands, 100 eV screening cutoff): from 14 s (2×2×2 k-mesh) to 2.0 min (6×6×6 k-mesh) on 4 vCPUs (Intel Xeon), summing to 2.9 min.", "Our DFT code, G₀W₀@HSE06 quasiparticle energies with their ground state, 3 runs (2 atoms, 2×2×2 k-mesh): from 40 s (634 bands, 260 eV screening cutoff) to 19 min (2,175 bands, 600 eV screening cutoff) on 16 vCPUs (Intel Xeon), summing to 21 min.", "Our DFT code, r²SCAN single point with band energies (2 atoms, 7×7×7 k-mesh, bands at 13 k-points): 1 s on 4 vCPUs (Intel Xeon)."]}}